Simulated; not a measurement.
{"material": "amorphous SiO₂/largely crystalline HfO₂ with an oxide layer of 75% Pa and 25% V", "family": "dipole layers between amorphous silica and largely crystalline hafnia", "design": {"dopant": "V", "codopant": "Pa", "share": 75}, "added_cations_1e14_per_cm2": {"Pa": 5.44, "V": 1.81}, "method": "Learned potentials made this structure. NEP89 quenched the two films, and PET-MAD relaxed them, and then, with every mass set to 25 u, melted the middle of the stack at 5000 K, held it at 3200 K for 4.5 ps, cooled it to 1400 K in 9 ps and then to 100 K, and relaxed it. r²SCAN at 500 eV (PAW, Γ point, dipole correction) then relaxed it for up to 12 steps, towards 0.12 eV/Å. Atoms tagged 0 stayed where the potentials put them, and those tagged 2 moved as one body. The undoped stacks' and crystalline oxides' values were calculated beforehand in the DFT code, with the same PAW files. A threshold shift is the vacuum step of a blank, which is the same stack with a layer of HfO₂, less this stack's.", "check_against_measurements": "This method missed its check: for six elements, differences between mean shifts were 0.32 V off, where 0.25 was allowed and predicting no change gives 0.44. That supports a large change's direction, and not its size. The other quantities are unchecked. No measured shift was compared for Pa. No measured shift was compared for V.", "limits": "There is no silicon channel, gate metal or fixed charge, and the layer was put at the interface by hand. The potentials have no explicit long-range electrostatics. PET-MAD's energies favour large dipoles more than r²SCAN's do, so it probably exaggerates differences between layers. The slab's free faces can set its gap. The melt's height is fixed by an assumed volume for each oxide, which the added thickness mostly repeats.", "note": "This is one small glass. Its step scatters from glass to glass by 0.6 to 1.2 V, depending on the layer, so only the mean of many is a prediction. A state's shares are as the DFT code divides it among the atoms, and another division would give other shares.", "zero_of_the_shifts": "The blank only adds HfO₂ to HfO₂, which should shift nothing, yet its vacuum step lies 0.26 ± 0.05 V from that of the stack with no layer, for an unknown cause. So the zero of these shifts is unsure by about that much, and those from the blank were mostly more negative than the measured ones.", "threshold_shift_of_all_cells_V": {"mean": -0.267, "standard_error": 0.06, "cells": 127, "mean_from_the_stack_with_no_layer": -0.001}, "r2SCAN": {"vacuum_step_hafnia_less_silica_eV": -1.124, "slab_gap_eV": 1.652, "highest_filled_state_shares": {"O": 0.96, "Si": 0.0, "Hf": 0.04, "Pa": 0.0, "V": 0.0}, "lowest_empty_state_shares": {"O": 0.2, "Si": 0.0, "Hf": 0.03, "Pa": 0.01, "V": 0.75}, "threshold_shift_V": -0.172, "largest_force_left_eV_per_angstrom": 0.142, "dopants": {"Pa": {"effective_coordination_number": 5.07, "oxygen_bond_angstrom": 2.154, "share_of_its_oxygens_on_Si": 0.64, "share_of_its_oxygens_on_Hf": 0.36}, "V": {"effective_coordination_number": 3.98, "oxygen_bond_angstrom": 1.739, "share_of_its_oxygens_on_Si": 0.22, "share_of_its_oxygens_on_Hf": 0.78}}, "Si_O_Si_bridges": 36, "oxygens_on_one_Si": 24, "O_O_bonds": 0}, "structure_from_the_learned_potentials": {"cell_angstrom": [10.5, 10.5, 30.0], "elements": "O O Si O O O O Si O O O Si O O O Si O Si Si O O O O O O O Si O Si Si O O O Si O O Si O Si O Si O O O O Si O O Si O Si O O O O Si O O Si O O Si Si O O Si Si O Si Si O O O O Hf O O O O O O O O O Hf Hf O Hf Hf O O Hf O Hf O O O Hf O Hf Hf O O O O O O Hf Hf O O O Hf Hf O O Hf O Hf O O Hf O O O Hf O O O O Hf Hf O Hf O O O Hf O O O O Hf Hf O Pa O Pa O V O O O O O O O Pa O Pa Pa O O O O O O O O V Pa O", "tags": "1000100110000110010010110010011010101111100110011111001110000100111100112212111222122212111221121121212122212211121212112222122111122211211121211111111111111111111111111111", "positions_angstrom": [[6.417, 9.147, 9.948], [10.329, 9.98, 5.511], [3.38, 1.358, 6.214], [6.757, 5.049, 8.408], [0.365, 8.894, 10.052], [6.169, 8.656, 5.711], [4.841, 9.188, 7.894], [2.397, 9.702, 12.485], [3.877, 6.856, 20.124], [3.032, 5.545, 5.286], [8.821, 7.913, 5.587], [7.364, 7.682, 6.255], [7.902, 3.769, 6.439], [8.518, 7.68, 10.267], [3.128, 2.345, 10.441], [0.332, 0.782, 6.33], [10.494, 8.426, 7.62], [4.158, 2.131, 9.205], [10.331, 9.633, 8.709], [9.469, 2.91, 8.436], [9.202, 4.295, 10.74], [4.723, 3.605, 9.036], [5.024, 6.357, 9.817], [5.198, 0.923, 9.561], [10.488, 4.592, 6.731], [1.016, 7.548, 5.321], [10.224, 3.531, 9.758], [3.54, 8.05, 5.949], [9.413, 3.357, 6.875], [2.381, 6.219, 14.616], [8.371, 1.856, 16.398], [0.295, 0.471, 7.933], [0.502, 2.387, 10.617], [10.304, 8.426, 5.989], [3.975, 9.766, 12.936], [1.853, 0.997, 5.894], [9.906, 8.004, 11.064], [0.941, 6.775, 14.161], [1.857, 1.869, 11.342], [2.725, 4.744, 14.092], [7.749, 0.396, 16.09], [9.912, 2.078, 6.008], [6.963, 6.157, 5.951], [5.791, 4.294, 11.158], [0.842, 4.597, 9.198], [3.625, 4.202, 6.052], [1.872, 6.428, 7.452], [2.218, 8.178, 12.002], [7.76, 8.627, 9.22], [3.877, 9.189, 10.234], [5.63, 4.847, 9.625], [9.678, 8.958, 12.349], [3.558, 1.579, 7.821], [3.666, 2.724, 5.363], [1.628, 6.094, 18.623], [5.062, 9.82, 9.359], [9.963, 4.393, 13.27], [4.324, 0.111, 5.748], [2.386, 6.914, 5.968], [5.187, 4.408, 6.42], [7.48, 7.823, 7.854], [8.969, 5.41, 17.232], [4.714, 9.126, 6.292], [2.556, 3.998, 7.276], [8.001, 5.077, 15.903], [9.329, 5.279, 12.045], [6.116, 2.115, 14.623], [0.165, 1.962, 14.513], [6.7, 4.818, 6.797], [1.29, 4.928, 7.688], [6.296, 7.631, 15.971], [8.727, 9.901, 8.93], [6.342, 5.757, 24.649], [1.092, 8.511, 22.889], [6.97, 6.36, 14.272], [1.083, 5.783, 22.697], [6.313, 7.74, 19.101], [3.503, 7.383, 14.418], [2.248, 2.425, 12.806], [4.596, 8.513, 22.877], [4.594, 0.538, 22.692], [6.342, 0.507, 24.645], [8.949, 7.005, 17.462], [2.839, 5.758, 24.643], [9.844, 9.631, 23.186], [8.09, 1.794, 24.282], [4.544, 1.987, 18.578], [8.091, 7.043, 24.279], [1.002, 2.054, 20.517], [9.258, 1.966, 20.315], [0.903, 8.469, 16.346], [4.592, 1.796, 24.276], [4.59, 3.261, 22.887], [4.731, 1.058, 20.476], [6.301, 4.513, 21.0], [9.841, 8.196, 24.714], [6.406, 3.719, 18.495], [8.151, 0.28, 20.46], [6.339, 8.198, 24.701], [4.455, 5.076, 20.269], [4.591, 7.048, 24.271], [6.326, 9.798, 21.076], [6.339, 2.948, 24.71], [6.688, 1.818, 20.345], [1.087, 3.259, 22.886], [9.839, 5.754, 24.649], [8.098, 8.508, 22.889], [7.401, 8.309, 17.635], [9.837, 4.378, 23.179], [9.838, 2.946, 24.707], [3.787, 0.03, 15.637], [9.828, 4.372, 21.062], [1.053, 9.072, 20.587], [2.838, 4.379, 23.179], [1.121, 3.529, 19.187], [2.845, 8.197, 24.7], [0.063, 9.993, 17.641], [9.845, 0.505, 24.658], [7.951, 3.598, 20.14], [2.722, 4.573, 21.072], [2.839, 2.947, 24.706], [2.844, 9.63, 23.175], [8.097, 0.532, 22.701], [4.593, 5.783, 22.694], [9.754, 9.761, 21.172], [1.09, 1.794, 24.278], [2.846, 0.506, 24.643], [2.216, 6.033, 16.257], [1.112, 0.799, 16.677], [2.947, 9.364, 21.126], [1.81, 4.357, 17.48], [6.342, 4.379, 23.181], [8.088, 3.254, 22.886], [1.088, 7.045, 24.278], [8.704, 9.795, 18.703], [5.918, 7.861, 13.303], [8.089, 5.782, 22.697], [0.912, 5.476, 20.509], [7.34, 2.937, 13.965], [1.539, 10.007, 13.872], [1.087, 0.536, 22.697], [2.93, 1.843, 20.781], [6.348, 9.63, 23.175], [4.889, 8.534, 20.26], [0.299, 7.274, 20.607], [2.206, 1.449, 15.008], [7.921, 5.795, 12.631], [10.293, 8.546, 14.337], [8.666, 7.494, 14.639], [2.017, 7.517, 17.439], [1.257, 8.652, 18.65], [6.747, 0.559, 14.745], [2.715, 3.016, 16.341], [10.314, 6.517, 11.584], [8.677, 4.676, 18.638], [3.905, 4.541, 18.311], [10.365, 4.614, 16.693], [4.226, 4.0, 12.697], [9.082, 9.906, 16.002], [4.905, 9.019, 14.858], [4.242, 7.513, 11.489], [0.807, 0.43, 19.433], [5.445, 5.104, 13.971], [4.495, 10.091, 19.23], [5.639, 2.688, 16.082], [6.683, 10.112, 17.014], [4.772, 2.112, 13.738], [3.364, 5.694, 11.735], [3.511, 8.067, 17.319], [5.07, 3.24, 17.672], [9.222, 3.34, 14.942], [1.85, 0.264, 11.401]]}, "structure_after_r2SCAN": {"cell_angstrom": [10.5, 10.5, 30.0], "elements": "O O Si O O O O Si O O O Si O O O Si O Si Si O O O O O O O Si O Si Si O O O Si O O Si O Si O Si O O O O Si O O Si O Si O O O O Si O O Si O O Si Si O O Si Si O Si Si O O O O Hf O O O O O O O O O Hf Hf O Hf Hf O O Hf O Hf O O O Hf O Hf Hf O O O O O O Hf Hf O O O Hf Hf O O Hf O Hf O O Hf O O O Hf O O O O Hf Hf O Hf O O O Hf O O O O Hf Hf O Pa O Pa O V O O O O O O O Pa O Pa Pa O O O O O O O O V Pa O", "tags": "1000100110000110010010110010011010101111100110011111001110000100111100112212111222122212111221121121212122212211121212112222122111122211211121211111111111111111111111111111", "positions_angstrom": [[6.44, 9.123, 9.956], [10.329, 9.98, 5.511], [3.38, 1.358, 6.214], [6.757, 5.049, 8.408], [0.356, 8.902, 10.062], [6.169, 8.656, 5.711], [4.841, 9.188, 7.894], [2.439, 9.648, 12.527], [4.127, 6.603, 19.974], [3.032, 5.545, 5.286], [8.821, 7.913, 5.587], [7.364, 7.682, 6.255], [7.902, 3.769, 6.439], [8.536, 7.666, 10.268], [3.168, 2.302, 10.42], [0.332, 0.782, 6.33], [10.494, 8.426, 7.62], [4.193, 2.115, 9.184], [10.331, 9.633, 8.709], [9.469, 2.91, 8.436], [9.223, 4.248, 10.726], [4.723, 3.605, 9.036], [5.002, 6.35, 9.816], [5.229, 0.903, 9.541], [10.488, 4.592, 6.731], [1.016, 7.548, 5.321], [10.257, 3.493, 9.75], [3.54, 8.05, 5.949], [9.413, 3.357, 6.875], [2.446, 6.083, 14.655], [8.495, 1.701, 16.29], [0.295, 0.471, 7.933], [0.546, 2.346, 10.616], [10.304, 8.426, 5.989], [4.005, 9.664, 13.038], [1.853, 0.997, 5.894], [9.924, 7.976, 11.065], [1.051, 6.685, 14.121], [1.91, 1.826, 11.332], [2.85, 4.617, 14.143], [7.813, 0.248, 16.098], [9.912, 2.078, 6.008], [6.963, 6.157, 5.951], [5.818, 4.289, 11.146], [0.867, 4.571, 9.203], [3.625, 4.202, 6.052], [1.872, 6.428, 7.452], [2.279, 8.132, 12.012], [7.779, 8.614, 9.216], [3.944, 9.147, 10.284], [5.636, 4.843, 9.617], [9.722, 8.882, 12.394], [3.558, 1.579, 7.821], [3.666, 2.724, 5.363], [1.568, 5.906, 18.624], [5.088, 9.793, 9.362], [9.988, 4.334, 13.238], [4.324, 0.111, 5.748], [2.386, 6.914, 5.968], [5.187, 4.408, 6.42], [7.48, 7.823, 7.854], [8.866, 5.161, 17.268], [4.714, 9.126, 6.292], [2.556, 3.998, 7.276], [7.955, 4.912, 15.884], [9.352, 5.232, 12.024], [6.144, 2.0, 14.717], [0.47, 2.174, 14.714], [6.7, 4.818, 6.797], [1.29, 4.928, 7.688], [6.391, 7.541, 15.986], [8.728, 9.897, 8.927], [6.392, 5.633, 24.694], [1.142, 8.387, 22.934], [7.017, 6.255, 14.292], [1.133, 5.659, 22.742], [6.46, 7.74, 19.196], [3.577, 7.252, 14.531], [2.351, 2.392, 12.779], [4.645, 8.389, 22.922], [4.644, 0.414, 22.737], [6.392, 0.383, 24.69], [8.907, 6.735, 17.576], [2.889, 5.634, 24.688], [9.894, 9.507, 23.231], [8.14, 1.67, 24.327], [4.63, 1.763, 18.556], [8.14, 6.919, 24.324], [1.099, 1.842, 20.576], [9.368, 1.788, 20.483], [0.885, 8.265, 16.369], [4.642, 1.672, 24.321], [4.64, 3.138, 22.932], [4.85, 0.884, 20.453], [6.384, 4.304, 21.092], [9.891, 8.072, 24.759], [5.935, 3.968, 18.594], [8.232, 0.123, 20.501], [6.389, 8.074, 24.746], [4.564, 4.792, 20.208], [4.641, 6.924, 24.316], [6.366, 9.72, 21.119], [6.389, 2.824, 24.755], [6.806, 1.689, 20.253], [1.137, 3.135, 22.931], [9.888, 5.63, 24.694], [8.147, 8.384, 22.934], [7.503, 8.198, 17.705], [9.887, 4.254, 23.224], [9.888, 2.822, 24.752], [3.849, -0.087, 15.704], [9.834, 4.284, 21.1], [1.092, 8.876, 20.616], [2.888, 4.255, 23.224], [1.068, 3.343, 19.25], [2.895, 8.073, 24.745], [0.178, 9.848, 17.661], [9.895, 0.381, 24.703], [8.051, 3.429, 20.291], [2.787, 4.442, 21.112], [2.889, 2.823, 24.751], [2.894, 9.506, 23.22], [8.147, 0.408, 22.746], [4.642, 5.659, 22.738], [9.817, 9.601, 21.212], [1.14, 1.67, 24.323], [2.896, 0.382, 24.688], [2.15, 5.829, 16.266], [1.223, 0.618, 16.639], [2.982, 9.086, 21.177], [1.742, 4.148, 17.52], [6.391, 4.255, 23.226], [8.138, 3.13, 22.931], [1.138, 6.921, 24.323], [8.838, 9.656, 18.709], [5.929, 7.756, 13.358], [8.139, 5.658, 22.742], [0.984, 5.283, 20.556], [7.372, 2.766, 13.987], [1.557, 9.967, 13.894], [1.137, 0.412, 22.742], [3.045, 1.682, 20.775], [6.398, 9.507, 23.22], [4.927, 8.344, 20.38], [0.383, 7.093, 20.63], [2.386, 1.363, 15.061], [7.936, 5.732, 12.607], [10.362, 8.397, 14.357], [8.785, 7.27, 14.648], [2.011, 7.306, 17.467], [1.349, 8.491, 18.668], [6.728, 0.418, 14.802], [2.948, 2.871, 16.481], [10.331, 6.479, 11.567], [8.495, 4.3, 18.586], [3.595, 4.27, 18.424], [10.268, 4.407, 16.72], [4.282, 3.9, 12.702], [9.122, 9.725, 15.968], [4.964, 8.877, 14.962], [4.294, 7.474, 11.517], [0.886, 0.262, 19.443], [5.537, 4.917, 13.958], [4.511, 9.871, 19.303], [5.771, 2.595, 16.188], [6.779, 10.01, 17.087], [4.756, 2.043, 13.888], [3.469, 5.678, 11.842], [3.517, 7.816, 17.296], [4.845, 3.105, 17.65], [9.247, 3.265, 14.892], [1.926, 0.218, 11.428]]}, "run_times": ["melt and quench of 2 cells with the learned potential PET-MAD, 64 runs (172 atoms): 1,989 to 6,439 s each on 4 vCPUs (AMD EPYC, Intel Xeon).", "r²SCAN relaxation, 128 runs (172 atoms): 423 to 2,079 s each on 16 vCPUs (AMD EPYC, Intel Xeon).", "HSE06 single point, 4 runs (172 atoms): 623 to 1,666 s each on 16 vCPUs (AMD EPYC, Intel Xeon)."]}